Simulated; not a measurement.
{"formula": "LiCrGeS3", "space_group": "P2_1/m", "property": "magnetic ground state among collinear orders", "method": {"name": "r²SCAN+rVV10", "program": "dft", "known_error": "On insulators without a U in our tests, it told rightly whether a magnet has a net moment or is an antiferromagnet in 124 of 135, missed measured ordered moments by 0.4 μB on average, and gave an order to 9 of 22 that really have none. Its competing phases and elements may have used any of our builds. Put on one zero, their energies agreed within 0.13 meV per atom in nine of ten, but about one magnetic run in fifty ended in another state."}, "notes": ["The moments are spins alone, and a site's is that within a sphere whose radius is about 0.4 of its atom's shortest bond.", "A label such as S2 counts that element's sites, in the structure's order.", "Without a U, the gap in r²SCAN+rVV10 of a compound with moments on an open d shell can be several times too narrow."], "caution": "Some of these results are doubtful; see the notes after them.", "values": {"magnetic_order": "antiferromagnetic", "kind_of_order_is_decided_in_this_method": true, "net_moment_μB_per_formula_unit": 0.0, "site_moments_μB": {"Cr": [2.7, -2.7], "S2": [0.04, -0.04]}, "list_of_orders": [{"order": "spins opposed in none of the Cr–Cr pairs at 3.48 Å, all at 5.97 Å and none at 7.68 Å", "energy_meV_per_magnetic_atom": -0.2}, {"order": "spins opposed in none of the Cr–Cr pairs at 3.48 Å, half at 5.97 Å and none at 7.68 Å", "energy_meV_per_magnetic_atom": 0.0}, {"order": "parallel spins", "energy_meV_per_magnetic_atom": 0}, {"order": "the ground state's order (spins opposed in all of the Cr–Cr pairs at 3.48 Å, none at 5.97 Å and none at 7.68 Å)", "energy_meV_per_magnetic_atom": 0.6}]}, "structure": {"cell": {"a": 5.995, "b": 3.53, "c": 10.319, "beta": 101.71}, "sites": [["Li", "2e", 0.052, 0.25, 0.1527], ["Cr", "2e", 0.5491, 0.25, 0.1432], ["Ge", "2e", 0.3589, 0.25, 0.5633], ["S", "2e", 0.2527, 0.25, 0.9479], ["S", "2e", 0.6431, 0.25, 0.7606], ["S", "2e", 0.8356, 0.25, 0.3482]], "relaxed_in": "r²SCAN+rVV10", "starting_structure": "a calculated one from the Open Quantum Materials Database"}, "ground_state": {"method": "r²SCAN+rVV10", "program": "dft", "energy_above_hull_meV_per_atom": 17}, "notes_on_the_results": {"notes": ["By their coarse meshes of k-points, the list's energies can be several meV off.", "Spins are opposed in all of the Cr–Cr pairs at 3.39 Å and in none at 3.53 Å. The spins form (001) layers 2.9 to 7.2 Å apart, two up and two down.", "This is the lowest state found from 12 collinear starts. The list's distances and energies, per Cr, are from rougher runs with fewer k-points, on the structure relaxed from parallel spins. With the two compared states relaxed and with the full k-points, this state lies 8.7 meV per Cr below parallel spins. The order that is lowest in the list has no final run to set against this one, so the pattern of the opposed spins is in doubt. The list leaves out further states, from +1.0 up."]}}